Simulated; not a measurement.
{"formula": "CaSc4Ir5", "space_group": "P4/mmm", "property": "plasma frequency and Fermi velocity", "method": {"name": "r²SCAN", "program": "The DFT code and BoltzTraP2 26.3.1", "known_error": "In our tests on 28 metals, its plasma frequencies missed the measured ones by 13% in the median and were mostly too high, most of all in the magnets Fe and FeSn, at 1.7 and 2.6 times the measured."}, "notes": ["BoltzTraP2 interpolated the bands from 1965 irreducible k-points. The sums over the Fermi surface are at 300 K, without spin–orbit coupling. The plasma frequency is Drude's, unscreened. All electrons are taken to have one mean free path λ, which isn't calculated. Correlations that make electrons heavier are left out."], "values": {"plasma_frequency_eV": 5.2, "rms_fermi_velocity_1e5_m_per_s": 8.75, "resistivity_times_mean_free_path_1e-16_ohm_m2": 16.6, "lowest_plasma_frequency_eV": 4.94, "highest_plasma_frequency_eV": 5.33, "resistivity_times_mean_free_path_along_best_axis_1e-16_ohm_m2": 16.1, "resistivity_times_mean_free_path_along_worst_axis_1e-16_ohm_m2": 17.9}, "structure": {"cell": {"a": 3.22, "c": 16.516}, "sites": [["Ca", "1a", 0, 0, 0], ["Sc", "2g", 0, 0, 0.2062], ["Sc", "2g", 0, 0, 0.4023], ["Ir", "1d", 0.5, 0.5, 0.5], ["Ir", "2h", 0.5, 0.5, 0.1179], ["Ir", "2h", 0.5, 0.5, 0.3074]], "relaxed_in": "r²SCAN", "starting_structure": "a calculated one from the Alexandria database"}, "ground_state": {"method": "r²SCAN", "program": "dft", "energy_above_hull_meV_per_atom": 44, "magnetic_order": "none"}, "notes_on_the_results": {"notes": ["The plasma frequency is 5.33 eV in the ab plane and 4.94 along c, with a root mean square of 5.20. On their own k-mesh, these sums have 0.23 states per eV and atom at the Fermi level.", "The resistivity times λ is 16.1 × 10⁻¹⁶ Ω m² in the ab plane and 17.9 along c, with a harmonic mean of 16.6."]}, "run_times": {"this_property": ["r²SCAN single point with band energies (10 atoms, 288 k-points, bands at 56 k-points): 18 s on 4 vCPUs (AMD EPYC).", "r²SCAN single point with band energies, 9 runs (10 atoms, 288 k-points): from 12 s (bands at 132 k-points) to 27 s (bands at 983 k-points) on 16 vCPUs (AMD EPYC), summing to 3.1 min.", "BoltzTraP2, band interpolation and Boltzmann transport, 5 runs (10 atoms): from 19 s (12 bands, 56 irreducible k-points) to 52 s (12 bands, 1,965 irreducible k-points) on 4 vCPUs (AMD EPYC), summing to 2.5 min.", "Together these used 61 vCPU-minutes."]}}